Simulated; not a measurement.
{"formula": "TiNi4Zn5", "space_group": "P4/mmm", "property": "orbital make-up of the electronic states", "method": {"name": "r²SCAN, with Löwdin's projections of the states", "program": "our DFT code", "known_error": "In our tests on 61 crystals, our DFT code and VASP agreed within 0.05 eV on a centre and 1 point on a share nine times in ten, but another choice of orbitals often changes a share by 10 to 60% of itself, and typically moves a centre by 0.1 eV, or by 0.3 for an early metal's d and 0.7 for a metal's p."}, "notes": ["Our DFT code projects the states on free atoms' orbitals, made orthogonal by Löwdin's method, and our own script averages over energy, so counts and shares are approximate.", "A shell's centre is the mean energy of the middle 80% of its filled states, over all its element's atoms, and its marks are the means around their 10% and 90% points. Its count includes its share of the bonds, so a formally empty shell has one too.", "In our tests against measurement (in arXiv:1505.05245 and arXiv:2007.11150), r²SCAN put the d states of Zn and Cd 1.6 to 3.2 eV too high.", "Energies are from the Fermi level, and states are counted down to −12 eV, or −17 for Ti 3d and Zn 3d. A shell may have gaps between its marks, so its centre is a mean and needn't be a level. Weight in a distant band can pull a mark far out, and the centre too.", "Densities of states are of both spins, and are converged to about 5%, except beside narrow peaks and in dips. Those at the Fermi level are averaged over about 0.1 eV, so beside a steep edge they take in its tail.", "The rest of the states lies in shells that aren't named, such as most elements' outer s, or in no orbital, as between the atoms. Most metals' empty p shells aren't projected on, so their neighbours' counts and shares take in part of that weight.", "The remaining notes are on the crystal's structure and ground state.", "r²SCAN can give a metal moments that are too large, or that the real one lacks, and can choose the wrong order."], "caution": "The crystal's structure or ground state is in some doubt; see the notes after the results.", "structure": {"cell": {"a": 2.756, "c": 16.217}, "sites": [["Ti", "1a", 0, 0, 0], ["Ni", "2g", 0, 0, 0.2176], ["Ni", "2g", 0, 0, 0.4059], ["Zn", "1d", 0.5, 0.5, 0.5], ["Zn", "2h", 0.5, 0.5, 0.1227], ["Zn", "2h", 0.5, 0.5, 0.3114]], "relaxed_in": "r²SCAN", "starting_structure": "a calculated one from the Alexandria database"}, "values": {"filled_shells": {"Ti 3d": {"electrons_per_atom": 3.2, "centre_eV": -1.59, "lower_mark_eV": -4.3, "upper_mark_eV": -0.3}, "Ni 3d": {"electrons_per_atom": 9.1, "centre_eV": -1.81, "lower_mark_eV": -3.4, "upper_mark_eV": -0.9}, "Zn 3d": {"electrons_per_atom": 10.0, "centre_eV": -7.41, "lower_mark_eV": -7.9, "upper_mark_eV": -6.8}}, "states_at_the_fermi_level_per_eV_per_atom": 0.44, "mean_states_per_eV_per_atom_in_ranges_from_the_fermi_level": {"−1.5 to 0 eV": 1.24, "−0.3 to 0 eV": 0.43, "0 to 0.3 eV": 0.49, "0 to 1.5 eV": 0.44}, "shares_at_the_fermi_level_percent": {"Ni 3d": 43, "Ti 3d": 25, "Zn 3d": 1, "the rest": 31}, "states_at_the_fermi_level_per_eV_per_atom_of_its_element": {"Ti 3d": 1.11, "Ni 3d": 0.48, "Zn 3d": 0.013}}, "ground_state": {"method": "r²SCAN", "program": "our DFT code", "energy_above_hull_meV_per_atom": 58, "magnetic_order": "antiferromagnetic", "kind_of_order_is_decided_in_this_method": false}, "notes_on_the_results": {"notes": ["Within 1.5 eV of the Fermi level the density of states, per eV and atom and averaged over about 0.1 eV, is highest (3.04) at −1.20 eV. It stays above half of that from −2.03 to −0.98 eV, which reaches beyond those 1.5 eV. Within 1.5 eV of the Fermi level it is lowest (0.30) at the upper end of that range.", "The remaining notes are on the crystal's structure and ground state.", "The magnetic order is undecided, since the lowest states are too close to rank with confidence."]}, "run_times": {"this_property": ["Our DFT code, r²SCAN single point with density of states, 2 runs (20 atoms, 507 k-points, 1,728-point k-mesh for the density of states, spin-polarised): 2.0 to 4.1 min each on 16 vCPUs (AMD EPYC)."]}}